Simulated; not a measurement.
{"formula": "Sr2Pd4AlGe3", "space_group": "P-4m2", "property": "relaxed structure and formation energy", "method": {"name": "r²SCAN", "program": "dft", "known_error": "On alloys and other crystals with few anions or none in our tests, it missed measured formation enthalpies by 0.05 eV per atom and volumes by 1.5% on average. Its competing phases and elements may have used any of our builds. Put on one zero, their energies agreed within 0.13 meV per atom in nine of ten, but about one magnetic run in fifty ended in another state."}, "notes": ["A learned potential took the relaxation's first steps, and DFT finished it. No distortion of lower symmetry was looked for, except any that an order of spins or orbitals brings, so the crystal may be unstable against one.", "The hull is built from a list of measured and predicted phases of these elements, in the same method. Most of those were relaxed by a learned potential and then loosely by DFT, which in a few left the potential's cell as it was.", "In our tests the cohesive energies of 22 transition metals missed by 0.4 eV per atom on average, and a compound carries its elements' errors in proportion.", "The states at the Fermi level are averaged over about 0.1 eV.", "A label such as Pd1 counts that element's sites, in the structure's order.", "The formation energy is relative to fcc Sr (ferromagnetic in r²SCAN, unlike the real metal; the moments lower that metal by about 8 meV per Sr atom), fcc Pd (ferromagnetic in r²SCAN, unlike the real metal; the moments lower that metal by about 10 meV per Pd atom), fcc Al and diamond Ge.", "Our list of phases has no other structure of this formula, so none was compared."], "values": {"formation_energy_eV_per_atom": -0.741, "energy_above_hull_meV_per_atom": 52, "cohesive_energy_eV_per_atom": 4.26, "band_gap_eV": 0.0, "states_at_fermi_level_per_eV_per_atom": 0.52, "unenhanced_sommerfeld_coefficient_mJ_per_K2_per_mol_of_atoms": 1.22, "density_g_per_cm3": 7.13, "volume_Å3_per_atom": 19.71, "magnetic_order": "none", "dimensions_of_bonding": 3, "is_polar": false, "nearest_neighbours_Å": {"Pd–Ge": 2.53, "Pd–Al": 2.56, "Sr–Pd": 3.33}, "neighbours": {"Sr": "8 Pd (4 at 3.33 and 4 at 3.38 Å), 6 Ge (4 at 3.33 and 2 at 3.41 Å) and 2 Al at 3.41 Å [1 more Ge at 3.88 Å]", "Pd1 and Pd2": "4 Ge at 2.53 Å, 4 Pd at 3.08 Å and 4 Sr at 3.38 Å", "Pd3": "2 Al at 2.56 Å, 3 Ge at 2.56 Å and 4 Sr at 3.33 Å", "Al": "4 Pd at 2.56 Å, 4 Ge at 3.08 Å and 4 Sr at 3.41 Å", "Ge1": "4 Pd at 2.56 Å, 4 Al at 3.08 Å and 4 Sr at 3.41 Å [distorted cuboctahedron]", "Ge2": "5 Pd (4 at 2.53 and 1 at 2.56 Å) and 4 Sr at 3.33 Å [1 more Sr at 3.88 Å]"}, "lowest_mixture_of_other_formulas": [{"formula": "Sr3Pd4Ge4", "space_group": "Immm", "share_of_atoms": 0.55, "formation_energy_eV_per_atom": -0.773, "structure_is_from": "OQMD"}, {"formula": "SrPd2Ge2", "space_group": "I4/mmm", "share_of_atoms": 0.25, "formation_energy_eV_per_atom": -0.731, "structure_is_from": "the Materials Project"}, {"formula": "PdAl", "space_group": "P2_13", "share_of_atoms": 0.2, "formation_energy_eV_per_atom": -0.926, "structure_is_from": "the Materials Project"}], "energy_above_that_mixture_meV_per_atom": 52}, "structure": {"cell": {"a": 4.349, "c": 10.419}, "sites": [["Sr", "2g", 0, 0.5, 0.2481], ["Pd", "1a", 0, 0, 0], ["Pd", "1b", 0.5, 0.5, 0], ["Pd", "2g", 0, 0.5, 0.6292], ["Al", "1c", 0.5, 0.5, 0.5], ["Ge", "1d", 0, 0, 0.5], ["Ge", "2g", 0, 0.5, 0.8752]], "relaxed_in": "r²SCAN", "before_relaxation": {"source": "a calculated one from the Alexandria database", "space_group": "P-4m2", "cell": {"a": 4.352, "c": 10.628}, "sites": [["Sr", "2g", 0, 0.5, 0.2487], ["Pd", "1a", 0, 0, 0], ["Pd", "1b", 0.5, 0.5, 0], ["Pd", "2g", 0, 0.5, 0.6296], ["Al", "1c", 0.5, 0.5, 0.5], ["Ge", "1d", 0, 0, 0.5], ["Ge", "2g", 0, 0.5, 0.873]]}}, "notes_on_the_results": {"notes": ["No lower state came from starting with parallel or opposed spins."]}, "run_times": {"relaxation_and_ground_state": ["The learned potential PET-MAD, first guess at the structure, which DFT may not use (10 atoms): 16 s on 4 vCPUs (AMD EPYC).", "r²SCAN single point, 12 runs (10 atoms): from 10 s (192 k-points, light settings) to 36 s (192 k-points, spin-polarised, light settings) on 4 vCPUs (AMD EPYC), summing to 4.2 min.", "r²SCAN single point, 2 runs (20 atoms, spin-polarised, light settings): 12 s (98 k-points) and 28 s (128 k-points) on 16 vCPUs (AMD EPYC).", "r²SCAN relaxation (10 atoms, 196 k-points, 5 steps): 11 s on 16 vCPUs (AMD EPYC).", "r²SCAN single point with band energies (10 atoms, 256 k-points, bands at 115 k-points): 18 s on 16 vCPUs (AMD EPYC).", "Together these used 36 vCPU-minutes."]}}